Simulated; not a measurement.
{"step": "CNH* → CN* + H*", "face": "Al₃Sc(111)", "about": "Part of a network of reactions for the thermal atomic layer deposition of Al3Sc on itself. The slab was cut from the crystal at rev-vdW-DF2's lattice (a = 4.094 Å), and is 7.3 Å thick, with its lowest 50% of atoms held and Al and Sc outermost. In rev-vdW-DF2 it had the lowest surface energy of 9 endings of 5 low-index faces that aren't polar, each in its smallest cell, at chemical potentials midway between those of the film's equilibria with its two neighbouring solids. In rev-vdW-DF2's tests of this slab with Cl, CO and an adatom, a finer k-mesh than the energies' moved an energy of adsorption by up to 0.03 eV (2.3%), a wider cell (where the site was the same) by 0.04 eV (2.8%), and more held layers by 0.11 eV (7.6%), where the percentages are of those energies' mean size.", "method": "Plane-wave PAW DFT in our DFT code. rev-vdW-DF2 made the structures and vibrations, from starts that learned potentials proposed, and r²SCAN+rVV10, optB88-vdW and RPBE are single points on those structures. optB88-vdW is close kin to rev-vdW-DF2, so their agreement shows little, and RPBE has no dispersion, so it binds large fragments too weakly. A star marks what is adsorbed. Each fragment is alone in its cell on a clean face, where a film that grows is crowded and rough. Energies are electronic, with no zero-point energy unless they say so. The slab is Al48Sc16, with its lowest 32 atoms held, in a cell of 1.16 nm² by 25 Å, with a dipole correction. Its k-mesh is 2×2 shifted for structures and 3×3 shifted for energies, which are extrapolated from a Gaussian smearing of 0.2 eV. Each energy had a search for lower electronic states. rev-vdW-DF2's also tested for a magnet, and the other methods have spin only where it found one. Wavenumbers are with the slab held still, so by the reduced mass the stretch of a bond to one of its atoms is too low, by up to about half where that atom is much the lighter. Reactants and products are each at their lowest found, and apart, from runs that aren't among those timed here. Atoms count as bonded within 1.22 times the sum of their covalent radii plus 0.1 Å, and hollows of different stacking aren't told apart.", "search": "The learned potential PET-MAD began 18 scans and 40 guesses with the bonds half made, and refined the lowest, which it also tried at 24 other places. Another learned potential climbed from 32 copies of the lowest tops. DFT tried 3 of the lowest paths, and a lower one may exist. Moves between sites and conformers are taken to be faster than the step. One calculator jumped between all these structures, which is the likely cause of any warning on its trajectory's energy.", "known_errors": ["Against 15 barriers of small molecules on Ru, Rh, Ir and NiAl, derived from measurements (three are those of functionals that match molecular beams, one of them RPBE), the mean absolute error was 0.41 eV (46% of the mean size) in rev-vdW-DF2, 0.50 (55%) in r²SCAN+rVV10, 0.35 (39%) in optB88-vdW and 0.16 (18%) in RPBE. On average rev-vdW-DF2 put the 7 from the gas 0.56 eV (77%) too low, the 5 splittings on the surface 0.29 eV (31%) too low and the 3 recombinations 0.28 eV (22%) too high. In rev-vdW-DF2, 29 differences between them of over 0.2 eV (0.87 on average) were 58% off, and 86% had the right sign. So rev-vdW-DF2 missed our pass mark (0.2 eV and 25%, with differences under 50% off and 85% right in sign). RPBE met it. Trends between faces are barely tested. No measured case had a halogen, a precursor or a large ligand, or was on Mo or a silicide.", "A random 162 steps were searched again on PET-MAD alone, about three times as hard and from another seed. In rev-vdW-DF2 its top was over 0.1 eV lower (about 14% of a typical barrier) in 24, and that much higher in 11. Only 10 of the lower ones were converged saddles that lead to the products, and those were at most 0.5 eV lower.", "As a test of the program alone, VASP made r²SCAN+rVV10 single points on the same structures for 1099 steps of smaller fragments without spin. Its barriers differed from our DFT code's by a mean 0.004 eV (0.6% of their mean size), and by at most 0.03."], "outcome": "The top is a saddle that was converged on DFT's forces, with a negative curvature along its mode. DFT relaxations from its two sides gave the structures before and after it. Those could stop at 0.05 eV/Å, so either may be a shelf and no true minimum.", "top_above_the_reactants_eV": {"rev-vdW-DF2": 0.96, "r²SCAN+rVV10": 1.13, "optB88-vdW": 1.01, "RPBE": 0.68, "range": "0.45 eV, 48% of their mean size (0.17 eV without RPBE)"}, "reaction_energy_eV": {"rev-vdW-DF2": -0.52, "r²SCAN+rVV10": -0.49, "optB88-vdW": -0.57, "RPBE": -0.36, "range": "0.21 eV, 43% of their mean size (0.08 eV without RPBE)", "signs": "agree"}, "rates": {"about": "By transition-state theory, at kT/h over the highest in free energy of the top and the two sides, with no tunnelling, diffusion or count of equivalent paths. Where two fragments meet, a constant is per site, and is to be multiplied by both coverages. The adsorbate's atoms vibrate harmonically on a rigid slab, with imaginary modes and those under 50 cm⁻¹ raised to that, which understates the entropy of what is loosely bound.", "°C": [200, 300, 400], "forward": {"rev-vdW-DF2_zero_point_change_to_the_top_eV": -0.18, "rev-vdW-DF2_prefactor_over_the_top_at_300_°C_per_s": "4.2e+13", "log10_rate_constant_per_s": {"rev-vdW-DF2": [5.2, 6.8, 7.9], "r²SCAN+rVV10": [3.4, 5.2, 6.6], "optB88-vdW": [4.6, 6.3, 7.5], "RPBE": [8.1, 9.2, 9.9], "range": [4.7, 4.0, 3.3], "range_without_RPBE": [1.8, 1.6, 1.3]}}, "backward": {"rev-vdW-DF2_zero_point_change_to_the_top_eV": -0.05, "rev-vdW-DF2_prefactor_over_the_top_at_300_°C_per_s": "4.9e+13", "log10_rate_constant_per_s": {"rev-vdW-DF2": [-1.7, 1.1, 3.0], "r²SCAN+rVV10": [-3.2, -0.1, 2.0], "optB88-vdW": [-2.7, 0.2, 2.3], "RPBE": [3.0, 4.9, 6.3], "range": [6.2, 5.0, 4.3], "range_without_RPBE": [1.5, 1.2, 1.0]}}}, "in_rev-vdW-DF2": {"apart": {"CNH*": "C to 3 Al and 1 Sc; N to 2 Al and 1 Sc", "CN*": "C to 2 Al and 2 Sc; N to 2 Al and 2 Sc", "H*": "H to 2 Al and 1 Sc"}, "along_the_path": {"before": {"eV_against_the_top_on_the_structures_mesh": -0.65, "parting_N2–H3_Å": 1.03, "bonded": "C to 2 Al and 1 Sc; N to 1 Sc"}, "top": {"eV_against_the_top_on_the_structures_mesh": 0.0, "parting_N2–H3_Å": 1.27, "bonded": "C to 1 Al and 1 Sc; N to 1 Sc; H to 1 Sc"}, "after": {"eV_against_the_top_on_the_structures_mesh": -1.13, "parting_N2–H3_Å": 2.81, "bonded": "C to 1 Al and 1 Sc; N to 1 Sc; H to 2 Al and 1 Sc"}}, "at_the_top": {"bonds_to_the_slab_Å": {"C1–Al(s)": [1.99], "C1–Sc(s)": [2.37], "N2–Sc(s)": [2.5], "H3–Sc(s)": [2.09]}, "own_bonds_Å": {"C1–N2": 1.22, "N2–H3": 1.27}, "bader_charge_e": -1.23, "bader_charges_e": {"C1": -0.04, "N2": -1.18, "H3": -0.0}, "work_function_eV": {"clean": 4.43, "with_it": 4.65}, "d_band_centre_of_the_bonded_atoms_when_clean_eV": 1.95, "largest_move_of_a_slab_atom_Å": 0.25, "wavenumbers_cm-1": "927i 107 206 287 320 447 621 1273 1724", "structure_Å": "C1 0.00 0.00 1.49; N2 0.99 0.35 2.11; H3 2.06 0.68 1.53; Sc(s) 1.63 -0.46 -0.16; Al(s) -1.31 -0.55 0.10"}}, "notes_on_the_results": {"doubts": ["CN* moves an atom of the slab by 0.82 Å, so it doesn't simply lie on the face as that was cut."]}, "run_times": ["a search for a fragment's poses with the learned potential PET-MAD (67 atoms): 179 s on 16 vCPUs (AMD EPYC).", "a search for a step's saddles with the learned potential PET-MAD (67 atoms): 1,048 s on 16 vCPUs (AMD EPYC).", "rev-vdW-DF2 search for a saddle and its ends in our DFT code, with the learned potential PET-MAD choosing the steps (67 atoms): 664 s on 16 vCPUs (AMD EPYC).", "rev-vdW-DF2 relaxation of a slab in our DFT code (64 atoms): 17 s on 16 vCPUs (AMD EPYC).", "rev-vdW-DF2 single point on a slab in our DFT code, with a search for lower electronic states, 3 runs (64 to 67 atoms): 14 to 199 s each on 16 vCPUs (AMD EPYC).", "r²SCAN+rVV10 single point on a slab in our DFT code, with a search for lower electronic states, 2 runs (64 to 67 atoms): 59 to 76 s each on 16 vCPUs (AMD EPYC).", "optB88-vdW single point on a slab in our DFT code, with a search for lower electronic states, 2 runs (64 to 67 atoms): 23 to 49 s each on 16 vCPUs (AMD EPYC).", "RPBE single point on a slab in our DFT code, with a search for lower electronic states, 2 runs (64 to 67 atoms): 12 to 24 s each on 16 vCPUs (AMD EPYC).", "searches for saddles and their ends with a learned potential, and not DFT (67 atoms): 18 s on one shared H100.", "rev-vdW-DF2 force constants of an adsorbate by finite differences in our DFT code (67 atoms): 275 s on 16 vCPUs (AMD EPYC)."]}